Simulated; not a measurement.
{"formula": "AuZn12Ga6", "space_group": "R-3", "property": "optical response and colour of a metal", "method": {"name": "r²SCAN", "program": "dft", "known_error": "In our tests on 21 metals, its reflectance near 633 nm missed the measured one by 4 percentage points in the median, but by 19 to 28 in copper, TiN and AuAl₂, and in an earlier test by 38 in VN."}, "notes": ["The spectrum is that of independent particles, without local fields or spin–orbit coupling. The free electrons' damping isn't calculated, but taken as 0.1 eV. The transitions between bands are smeared by 0.1 eV, and their lifetimes, which would smooth peaks and dips, are left out.", "A reflectance is a flat surface's at normal incidence, and the colour is that of its mirror reflection in daylight. They and ε are means over polarisations. The film is free-standing and has that mean ε, and the sunlight is AM1.5G. The sphere is far smaller than the wavelength, and a value for a range is a mean over photon energy.", "The lowest plasmon is taken as the first energy at which ε₁ rises through zero with an ε₂ under 2, or under 5 if that zero is sharp. The strongest peak of energy loss can lie far higher. Over 8 eV ε₁ often grazes zero, so the plasmon can be many eV wide, and another zero could have counted. Its energy hasn't been tested against measurement."], "structure": {"cell": {"a": 10.439, "c": 10.274}, "sites": [["Au", "3a", 0, 0, 0], ["Zn", "18f", 0.0486, 0.2565, 0.9337], ["Zn", "18f", 0.0524, 0.2565, 0.4421], ["Ga", "18f", 0.0333, 0.1689, 0.6932]], "relaxed_in": "r²SCAN", "starting_structure": "a calculated one from the Alexandria database"}, "values": {"unscreened_plasma_energy_of_free_electrons_eV": 4.52, "least_unscreened_plasma_energy_over_polarisations_eV": 4.38, "polarisation_of_plasmon_and_onset": "none, as they are those of the mean ε", "lowest_plasmon_eV": 12.66, "interband_onset_eV": null, "reflectance_percent": {"450 nm": 78, "550 nm": 76, "633 nm": 75, "650 nm": 75}, "permittivity_at_633_nm": {"ε1": -24, "ε2": 32}, "interband_ε2": {"0.5 eV": 192, "0.75 eV": 130, "1 eV": 87, "1.25 eV": 57, "1.5 eV": 42, "2 eV": 31, "3 eV": 12, "5 eV": 2.9}, "plasmonic_quality_−ε1/ε2_at_633_nm": 0.75, "colour_CIELAB": {"L*": 90, "a*": 0, "b*": -1, "C*": 2}, "sunlight_absorbed_by_an_opaque_piece_percent": 21, "daylight_through_a_10_nm_film_percent": 12, "width_of_hyperbolic_range_eV": 0.0, "absorption_of_a_small_sphere_in_water_um2_per_um3": {"400 to 700 nm": 7.3, "700 to 1350 nm": 2.2}, "mean_interband_ε2_from_800_to_2500_nm": 93}, "ground_state": {"method": "r²SCAN", "program": "dft", "energy_above_hull_meV_per_atom": 85, "magnetic_order": "none"}, "notes_on_the_results": {"notes": ["The free electrons' plasma energy is 4.52 eV (4.6 across c and 4.4 along c). With the transitions between bands, the lowest plasmon lies at 12.66 eV, where the mean ε₁ rises through zero and ε₂, with the free electrons' part, is 0.61.", "The mean ε₂ of the transitions between bands is already over 1 at 0.3 eV, the lowest energy that is looked at, so no onset is given. A clear window, in which it stays under 1 just above the plasmon, is looked for only where the plasmon lies under 5 eV.", "At 633 nm, depending on the polarisation, it reflects 78% across c and 70% along c, a contrast of 8 points.", "The absorption of a small sphere of it in water has no strong, clear peak between 0.5 and 5 eV, but rises to 92 μm² per μm³ by 5 eV. The sphere's plasmon needs ε₁ near −3.5 and a small ε₂."]}, "run_times": {"this_property": ["r²SCAN single point with independent-particle optics (19 atoms, 250 k-points, 220 bands, k·p interpolation between the k-points): 2.2 min on 16 vCPUs (Intel Xeon)."]}}